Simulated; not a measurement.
{"formula": "LiBF4", "space_group": "P3_121", "property": "piezoelectric response", "method": {"name": "r²SCAN, from the Berry phases and stresses of strained cells, the Born charges and the vibrations at Γ, at 0 K", "program": "dft", "known_error": "In our tests of r²SCAN on three crystals like wurtzite, d₃₃ was 2 to 20% from the measured one, and a soft crystal's coefficients, or those whose electrons' and atoms' parts largely cancel, can be much further off."}, "notes": ["The coefficients are the independent ones of one domain, in Voigt's notation, with x along a and y in the plane of a and b. e is for a held strain, and d for a free crystal. Both change sign in the inverted crystal.", "The remaining notes are on the crystal's structure and ground state.", "The gap of a halide in r²SCAN is typically 25 to 35% too narrow, by our tests."], "caution": "Some of these results are doubtful; see the notes after them.", "values": {"largest_longitudinal_e_C_per_m2": 0.08, "largest_longitudinal_d_pC_per_N": 9.9, "largest_shear_d_pC_per_N": null, "size_of_hydrostatic_d_pC_per_N": 0.0, "largest_longitudinal_g_mV_m_per_N": 269, "largest_thickness_coupling_k2_percent": 1.3, "largest_shear_thickness_coupling_k2_percent": 5.8, "largest_clamped_film_e31f_C_per_m2": 0.16, "largest_harvesting_figure_GPa": 0.76, "e_C_per_m2": {"e11": 0.08, "e14": -0.07}, "d_pC_per_N": null, "elastic_constants_GPa": {"C11": 16.6, "C12": 6.1, "C13": 7.3, "C33": 27.9, "C44": 7.2, "C14": 1.4}}, "structure": {"cell": {"a": 4.815, "c": 10.917}, "sites": [["Li", "3a", 0.4557, 0, "1/3"], ["B", "3b", 0.45, 0, "5/6"], ["F", "6c", 0.0889, 0.6628, 0.2657], ["F", "6c", 0.1529, 0.7418, 0.7983]], "relaxed_in": "r²SCAN", "starting_structure": "a measured one from the Crystallography Open Database"}, "ground_state": {"method": "r²SCAN", "program": "dft", "energy_above_hull_meV_per_atom": 5, "magnetic_order": "none"}, "notes_on_the_results": {"notes": ["Strain coefficients, for a free crystal, as calculated but too unsure to count: d₁₁ = 9.9 and d₁₄ = −13.4 pC/N.", "The longitudinal e is largest in size along a, at +0.08 C/m². Of that, −0.11 comes from the electrons with the atoms held, and +0.19 from the atoms' shifts, to which the vibration at 1046 cm⁻¹ (80% B and 20% F, by kinetic energy) gives +0.15.", "A plate's most nearly longitudinal thickness vibration has a coupling k² of up to 1.3%, with the plate's normal along a. Along it, the static permittivity with the cell held is 3.9, and the stiffness against stretching is 17 GPa. A shear thickness vibration's k² is up to 5.8%, with the normal along (x, y, z) = (0.00, −0.92, 0.39). Its motion is along (x, y, z) = (1.00, 0.00, 0.00), with an e of 0.10 C/m² in size and a stiffness at zero field of 4.5 GPa. The static permittivity along that normal is 3.8.", "In a film that its substrate holds in the plane, the transverse coefficient e₃₁,f, which is the charge on its faces for a stretch in the plane, is up to 0.16 C/m² in size, with the film's normal along a. With that normal, e₃₁,f is −0.16 C/m² for a stretch along (x, y, z) = (0.00, 0.85, 0.52), against +0.01 for one across that. Of the −0.16, +0.11 comes from the electrons with the atoms held, and −0.27 from the atoms' shifts, to which the vibration at 382 cm⁻¹ (66% Li and 33% F, by kinetic energy) gives −0.22. The harvesting figure e₃₁,f²/ε is up to 0.76 GPa, with the normal along a, where the film's relative permittivity is 3.9.", "The strain coefficients d are too unsure to count one by one, since together they would change by more than a quarter with C₁₁, C₂₂, … C₆₆ each 1 GPa stiffer and the vibrations stiffer by their likely error. Most of that change comes from the vibrations, the lowest of which is at 32 cm⁻¹. So stiffened, the largest shear coefficient would be 15.9 pC/N. The largest longitudinal d is less sensitive, and is 9.9 pC/N in size, with the field along a. A plate's largest voltage coefficient g is less sensitive, and is 269 mV m/N in size, with the field along a. The crystal isn't polar, so an equal pressure on all sides gives no polarisation.", "No total e here reaches 0.1 C/m², and two programs' values can differ by 0.02 C/m², so e and the figures that follow from it are rough.", "Those oversensitive figures came out as follows: the largest shear coefficient 21.9 pC/N.", "The remaining notes are on the crystal's structure and ground state.", "The crystal lies 5 meV per atom above another structure of this formula, one from our own calculations in space group Cmcm."]}, "run_times": {"this_property": ["r²SCAN DFPT Γ-point phonons, permittivity and Born charges with their ground state (18 atoms, 75 k-points, further k-points of its own for the field's response): 33 s on 16 vCPUs (AMD EPYC).", "r²SCAN single point with Berry-phase polarisation, 5 runs (18 atoms, 75 k-points): 15 to 23 s each on 4 vCPUs, summing to 97 s.", "Together these used 15 vCPU-minutes."]}}